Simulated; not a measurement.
{"formula": "Ca2TiVO6", "space_group": "P2_1/c", "property": "electric field gradients and quadrupole couplings", "method": {"name": "r²SCAN+U (U = 1.4 eV on Ti and 1 eV on V)", "program": "dft", "known_error": "In our tests on 74 crystals, none a known magnet or with a U, 83 quadrupole couplings lay typically 10% from the measured ones, but small ones can be far off, and in four salts with nearly degenerate d orbitals Fe's Mössbauer splittings were mostly 1.6 to 3 times too large."}, "notes": ["The gradients are for atoms at rest. Vzz is the tensor's principal value of largest size. A coupling is the size of eQVzz/h, for the isotope's tabulated quadrupole moment Q (Stone, IAEA, INDC(NDS)-0833, 2021). A site's number counts its element's sites in the structure's order.", "The gradients are those of the magnetic state, whose order, uneven filling of the orbitals or slight distortion can give a site a gradient or an asymmetry that the structure's symmetry forbids. Where it makes a site's atoms differ, the largest is given. An NQR line leaves out the hyperfine field of that order, which would split it.", "The remaining notes are on the crystal's structure and ground state.", "r²SCAN+U can choose the wrong magnetic order, or give one to a crystal that really has none.", "A U can give moments to a compound with one d electron that really has none, as it does the metal SrVO₃, and VO₂, whose ions really pair."], "caution": "The crystal's structure or ground state is in some doubt; see the notes after the results.", "values": {"sites": {"Ca": {"Vzz_1e21_V_per_m2": -2.11, "asymmetry": 0.43, "isotope": "43Ca", "quadrupole_coupling_size_MHz": 2.08, "highest_NQR_line_MHz": 0.437}, "Ti": {"Vzz_1e21_V_per_m2": 3.91, "asymmetry": 0.13, "isotope": "49Ti", "quadrupole_coupling_size_MHz": 23.4, "highest_NQR_line_MHz": 5.0}, "V": {"Vzz_1e21_V_per_m2": 6.44, "asymmetry": 0.08, "Vzz_axis": "towards a neighbouring O", "isotope": "51V", "quadrupole_coupling_size_MHz": 8.1, "highest_NQR_line_MHz": 1.73}, "O1": {"Vzz_1e21_V_per_m2": 2.98, "asymmetry": 0.71, "isotope": "17O", "quadrupole_coupling_size_MHz": 1.85, "highest_NQR_line_MHz": 0.512}, "O2": {"Vzz_1e21_V_per_m2": 2.64, "asymmetry": 0.55, "isotope": "17O", "quadrupole_coupling_size_MHz": 1.63, "highest_NQR_line_MHz": 0.465}, "O3": {"Vzz_1e21_V_per_m2": 3.2, "asymmetry": 0.24, "isotope": "17O", "quadrupole_coupling_size_MHz": 1.98, "highest_NQR_line_MHz": 0.588}}}, "structure": {"cell": {"a": 5.338, "b": 5.386, "c": 9.305, "beta": 124.91}, "sites": [["Ca", "4e", 0.2422, 0.0391, 0.749], ["Ti", "2a", 0, 0, 0], ["V", "2d", 0.5, 0, 0.5], ["O", "4e", 0.1687, 0.2113, 0.461], ["O", "4e", 0.2622, 0.7181, 0.4633], ["O", "4e", 0.3209, 0.0178, 0.2488]], "relaxed_in": "r²SCAN+U (U = 1.4 eV on Ti and 1 eV on V)", "starting_structure": "a calculated one from the Alexandria database"}, "ground_state": {"method": "r²SCAN+U", "program": "dft", "energy_above_hull_meV_per_atom": 7, "magnetic_order": "ferromagnetic"}, "notes_on_the_results": {"notes": ["Among the atoms of V, Vzz lies along 2 different directions.", "By Löwdin's projections, V's d orbitals hold 3.16 electrons, and dxy + dx²−y² − (dxz + dyz)/2 − dz² is +0.59, with z along the axis of Vzz. These counts move charge from anions to cations, so they compare only between sites with like neighbours, and to about 0.03 electron. A positive imbalance makes Vzz more positive, but uneven p orbitals, which aren't counted, often outweigh it.", "The remaining notes are on the crystal's structure and ground state.", "The electrons with a U may settle in several states, and this is the lowest that a search found in this cell."]}, "run_times": {"this_property": ["r²SCAN+U single point with electric field gradients (20 atoms, 192 k-points, spin-polarised): 38 s on 16 vCPUs (AMD EPYC).", "r²SCAN+U single point (20 atoms, 192 k-points, spin-polarised): 49 s on 16 vCPUs (AMD EPYC).", "Together these used 23 vCPU-minutes."]}}